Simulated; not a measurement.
{"fragment": "Rh(cyclo[CH2CHCHCHCHCH])", "formula": "RhC6H7", "face": "Rh(211)", "about": "Part of a network of reactions for the thermal atomic layer deposition of Rh on itself. The slab was cut from the crystal at rev-vdW-DF2's lattice (a = 3.811 Å), and is 8.4 Å thick, with its lowest 50% of atoms held. It has (111) terraces three atoms wide, between (100) steps. In rev-vdW-DF2's tests of this slab with Cl, CO and an adatom, a finer k-mesh than the energies' moved an energy of adsorption by up to 0.02 eV (1.3%), a wider cell (where the site was the same) by 0.006 eV (0.4%), and more held layers by 0.03 eV (1.7%), where the percentages are of those energies' mean size. The clean slab has no moment in rev-vdW-DF2, but r²SCAN+rVV10 has a magnetic state that is 2 meV an atom lower, which isn't used.", "method": "Plane-wave PAW DFT. rev-vdW-DF2 made the structures and vibrations, from starts that learned potentials proposed, and r²SCAN+rVV10, optB88-vdW and RPBE are single points on those structures. optB88-vdW is close kin to rev-vdW-DF2, so their agreement shows little, and RPBE has no dispersion, so it binds large fragments too weakly. A star marks what is adsorbed. Each fragment is alone in its cell on a clean face, where a film that grows is crowded and rough. Energies are electronic, with no zero-point energy unless they say so. The slab is Rh72, with its lowest 36 atoms held, in a cell of 1.07 nm² by 25 Å, with a dipole correction. Its k-mesh is 2×2 shifted for structures and 3×3 for energies, which are extrapolated from a Gaussian smearing of 0.2 eV. Each energy had a search for lower electronic states. rev-vdW-DF2's also tested for a magnet, and the other methods have spin only where it found one. Free molecules and solids were relaxed in rev-vdW-DF2 too, in cells and meshes of their own, and each method has one cutoff for them and the slab. Atoms count as bonded within 1.22 times the sum of their covalent radii plus 0.1 Å, and hollows of different stacking aren't told apart. Wavenumbers are with the slab held still, so by the reduced mass the stretch of a bond to one of its atoms is too low, by up to about half where that atom is much the lighter.", "search": "The learned potential PET-MAD relaxed 112 starts, which were made by docking it at random sites. It then tried 96 changes to the lowest. Another learned potential relaxed 144 more starts. DFT relaxed 5 of the proposed structures.", "known_errors": ["Against 9 binding energies of H, O and small molecules on Ru, Rh and Ir, derived from measurements, the mean absolute error was 0.33 eV (29% of the mean size) in rev-vdW-DF2, 0.49 (43%) in r²SCAN+rVV10, 0.33 (29%) in optB88-vdW and 0.29 (25%) in RPBE. In rev-vdW-DF2, all of them were too strong. RPBE's error is mostly that of NH₃ and two alkanes, which it binds too weakly or not at all. In rev-vdW-DF2, 7 differences between them of over 0.2 eV (0.61 on average) were 25% off, and 100% had the right sign. So rev-vdW-DF2 missed our pass mark (0.2 eV and 25%, with differences under 50% off and 85% right in sign). Trends between faces are barely tested. No measured case had a halogen, a precursor or a large ligand, or was on Mo or a compound.", "In all 26 whole reactions that were checked against tabulated enthalpies (of metal halides, carbonyls and RuO₄), all four methods put the way from the gaseous precursor to the film too far uphill, by a mean 1.6 to 1.9 eV a molecule (47% to 57% of the mean size). Their spread doesn't show this error, and how it's shared among the steps is unknown.", "A random 75 early fragments were searched again, about three times as hard and from another seed. In rev-vdW-DF2 that found a state over 0.1 eV lower (3% of a mean formation energy) in 6 of them, by at most 0.8 eV. The larger ones among them had had about 50 to 65 starts on PET-MAD, where later ones have 112."], "first_starts_that_became_something_else_on_PET-MAD": {"Rh(cyclo[CCH2CHCHCHCH])* + H*": 1, "Rh(C6H6)* + H*": 1, "RhH(cyclo[CCHCH2CHCHCH])*": 1}, "formation_energy_eV": {"reaction": "Rh(solid) + 6 CH4(g) → Rh(cyclo[CH2CHCHCHCHCH])* + 8.5 H2(g)", "rev-vdW-DF2": 4.18, "r²SCAN+rVV10": 4.64, "optB88-vdW": 4.22, "RPBE": 6.34, "range": "2.16 eV, 45% of their mean size (0.46 eV without RPBE)", "signs": "agree"}, "in_rev-vdW-DF2": {"bonded": "Rh to 5 Rh; C to 1 Rh (×4)", "bonds_to_the_slab_Å": {"Rh1–Rh(s)": [2.55, 2.55, 2.63, 2.67, 2.67], "C4–Rh(s)": [2.24], "C6–Rh(s)": [2.16], "C11–Rh(s)": [2.16], "C13–Rh(s)": [2.24]}, "own_bonds_Å": {"Rh1–C2": 2.11, "C2–C4": 1.46, "C4–C6": 1.43, "C6–C8": 1.51, "C8–C11": 1.51, "C2–C13": 1.46, "C11–C13": 1.43}, "bader_charge_e": -0.03, "bader_charges_e": {"Rh1": 0.1, "C2": -0.1, "C4": -0.08, "C6": -0.07, "C8": 0.04, "C11": -0.07, "C13": -0.08}, "work_function_eV": {"clean": 5.15, "with_it": 4.21}, "d_band_centre_of_the_bonded_atoms_when_clean_eV": -1.76, "largest_move_of_a_slab_atom_Å": 0.17, "wavenumbers_cm-1": "89 95 119 143 144 170 231 326 332 399 439 536 543 580 739 794 807 828 847 901 904 914 941 982 1047 1116 1123 1129 1286 1298 1364 1369 1385 1393 1443 2717 2826 2987 3035 3035 3067 3068", "poses_and_their_eV_above_it_on_the_structures_mesh": [["Rh to 5 Rh; C to 1 Rh (×4)", 0.0], ["Rh to 5 Rh; C to 1 Rh (×3)", 0.05], ["Rh to 5 Rh; C to 1 Rh (×3)", 0.17], ["Rh to 5 Rh; C to 1 Rh; C to 2 Rh", 0.18], ["Rh to 5 Rh; C to 1 Rh (×4)", 0.19]], "structure_Å": "Rh1 0.00 0.00 0.72; C2 -0.68 -0.83 2.53; H3 -0.13 -0.16 3.21; C4 -0.17 -2.19 2.36; H5 0.85 -2.39 2.67; C6 -1.05 -3.28 2.06; H7 -0.67 -4.29 2.25; C8 -2.54 -3.11 2.22; H9 -3.09 -3.78 1.52; H10 -2.84 -3.48 3.23; C11 -3.00 -1.68 2.06; H12 -4.07 -1.51 2.25; C13 -2.11 -0.61 2.36; H14 -2.51 0.36 2.67; Rh(s) 1.11 -0.81 -1.43; Rh(s) -1.02 0.92 -1.43; Rh(s) 1.41 1.73 -0.67; Rh(s) -2.48 -0.82 0.16; Rh(s) -0.30 -2.59 0.16"}, "notes_on_the_results": {"doubts": ["It has a ring that lies on the slab, and holds its Rh by only one carbon, so it's well on the way to splitting."]}, "run_times": ["a search for a fragment's poses with the learned potential PET-MAD (86 atoms): 673 s on 16 vCPUs (AMD EPYC).", "relaxations with a learned potential, and not DFT (86 atoms): 22 s on one shared H100.", "rev-vdW-DF2 relaxation of a slab, 6 runs (72 to 86 atoms): 34 to 857 s each on 16 vCPUs (AMD EPYC, Intel Xeon).", "rev-vdW-DF2 single point on a slab, with a search for lower electronic states, 4 runs (72 to 86 atoms): 25 to 988 s each on 16 vCPUs (AMD EPYC, Intel Xeon).", "r²SCAN+rVV10 single point on a slab, with a search for lower electronic states, 2 runs (72 to 86 atoms): 122 to 180 s each on 16 vCPUs (AMD EPYC).", "optB88-vdW single point on a slab, with a search for lower electronic states, 2 runs (72 to 86 atoms): 38 to 79 s each on 16 vCPUs (AMD EPYC, Intel Xeon).", "RPBE single point on a slab, with a search for lower electronic states, 2 runs (72 to 86 atoms): 29 to 43 s each on 16 vCPUs (AMD EPYC).", "rev-vdW-DF2 force constants of an adsorbate by finite differences in the DFT code, 3 runs (86 atoms): 799 to 1,321 s each on 16 vCPUs (AMD EPYC, Intel Xeon)."]}